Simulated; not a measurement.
{"formula": "BaAg2CrS4", "space_group": "I222", "property": "effective masses", "method": {"name": "r²SCAN without spin–orbit coupling or phonons, as the bare bands' conductivity masses, averaged over each edge's carriers at 300 K", "program": "The DFT code and BoltzTraP2 26.3.1", "known_error": "We have no test on magnets, whose masses depend strongly on the functional."}, "notes": ["A carrier's mass is the harmonic mean over directions.", "The distance to the next band is the least at one k-point, among the states within 0.1 eV of the edge.", "A density-of-states mass is that of one band with both spins which would hold as many carriers.", "The moments are held in their order, which a real crystal may have lost at 300 K. Another order, even of nearly the same energy, can halve or double a heavy mass.", "Coordinates of k are in the reciprocal axes of the conventional cell.", "The remaining notes are on the crystal's structure and ground state.", "r²SCAN can choose the wrong magnetic order, or give one to a crystal that really has none."], "caution": "Some of these results are doubtful; see the notes after them.", "structure": {"cell": {"a": 6.543, "b": 7.079, "c": 8.098}, "sites": [["Ag", "4i", 0, 0, 0.3138], ["Ba", "2b", 0.5, 0, 0], ["Cr", "2d", 0, 0.5, 0], ["S", "8k", 0.1844, 0.3134, 0.1577]], "relaxed_in": "r²SCAN", "starting_structure": "a calculated one from the Open Quantum Materials Database"}, "values": {"electron_mass_mₑ": 2.6, "electron_masses_by_direction_mₑ": {"along b": 1.6, "along a": 3.0, "along c": 4.6}, "electron_density_of_states_mass_mₑ": 4.3, "effective_density_of_conduction_states_at_300_K_per_cm3": 2.3e+20, "conduction_bottom_at": "near k = (0, 0.25, 0)", "distance_to_the_next_conduction_band_of_its_spin_eV": 0.11, "distance_to_the_conduction_bottom_of_the_other_spin_eV": 0.72, "hole_mass_mₑ": 0.53, "hole_masses_by_direction_mₑ": {"along a": 0.43, "along c": 0.56, "along b": 0.66}, "hole_density_of_states_mass_mₑ": 0.48, "effective_density_of_valence_states_at_300_K_per_cm3": 8.3e+18, "valence_top_at": "zone-boundary point k = (0, 0, 1)", "distance_to_the_next_valence_band_of_its_spin_eV": 1.42, "distance_to_the_valence_top_of_the_other_spin_eV": 0.01}, "ground_state": {"method": "r²SCAN", "program": "dft", "energy_above_hull_meV_per_atom": 73, "magnetic_order": "ferromagnetic", "kind_of_order_is_decided_in_this_method": false}, "notes_on_the_results": {"notes": ["The gap of these bands, 0.24 eV, is well under HSE06's, 0.61, but HSE06 can overstate the gaps of such compounds, so either may be the nearer.", "The real crystal may be a metal, without these band edges.", "The remaining notes are on the crystal's structure and ground state.", "The magnetic order is undecided, since the lowest states are too close to rank with confidence.", "Calculated moments can open a gap as narrow as this crystal's in one that is really a metal, as r²SCAN's do in TaSe₂, though a real gap may also be wider."]}, "run_times": {"this_property": ["r²SCAN single point with band energies, 6 runs (8 atoms, 6×6×6 k-mesh, spin-polarised): from 15 s (bands at 35 k-points) to 47 s (bands at 320 k-points) on 16 vCPUs (AMD EPYC), summing to 2.7 min.", "BoltzTraP2, band interpolation and Boltzmann transport (8 atoms, 5 bands, 601 irreducible k-points): 29 s on 4 vCPUs (AMD EPYC).", "Together these used 45 vCPU-minutes."]}}